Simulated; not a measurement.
{"property": "how strain changes a hop's barrier", "host": "rock-salt MgO", "formula": "MgO", "defect": "an interstitial Ni", "symbol": "Ni_i", "method": "Plane-wave PAW DFT, in a supercell of 160 sites with one k-point away from Γ, Gaussian smearing of 0.01 eV and no symmetry, at 0 K and without vibrations, dispersion or spin–orbit coupling. The starts are the lowest form and the highest saddle of the lowest path for long-range travel that a search with elastic bands had found in r²SCAN, without strain and with an older build. r²SCAN relaxed the atoms to 0.005 eV/Å without strain, and to 0.01 at each strain of the series. The saddle, to twice those forces, came from a minimum-mode search that tested its curvature and order once but not its ends, and was mostly followed by relaxations across that mode and our own Newton steps along it. HSE06 and PBEsol each moved the atoms again, without strain. Each method has its own lattice and elastic constants, and its cutoff's middle is 570 eV in r²SCAN, 510 eV in HSE06 and 510 eV in PBEsol. Each relaxed cell was searched for lower electronic states. A strained one starts from the unstrained structure and magnetic order, so another form may come lower under strain. Dipoles come from the stress less the perfect supercell's, averaged over the defect's own symmetry.", "known_error": "This kind missed its check against measurements. The main methods missed five measured migration volumes, all small, by 93% of their mean size on average. Only one was in a host with a gap, germanium, where r²SCAN has the right sign but over twice the size. No saddle's anisotropy was checked. A migration volume can depend on the supercell's size, mostly in oxides and Ge. In r²SCAN a larger supercell changed 13 of 77 migration volumes by over 10% and 0.5 Å³, with a median of 19% among those. Ten of them were among the 32 in oxides, and two among the five in Ge.", "definitions": "Strain and stress are positive in tension. The conventional cell's a lies along x and its b in the plane of x and y, and tensors are listed as xx, yy, zz, yz, xz and xy. The elastic dipole is minus the formation energy's slope in the strain, with the atoms' chemical potentials fixed. The relaxation volume is that energy's slope in the pressure, where 1 Å³ is 6.24 meV/GPa. It's the crystal's change of volume at a fixed number of sites. An atom's listed neighbours are only its nearest, and may leave out bonds that are over about a tenth longer. The barrier is the saddle's energy over the lowest form's, which needn't lie beside it, and leaves out the defect's formation. The migration dipole is the saddle's less the mean over the lowest form's orientations, and a positive migration volume means that pressure raises the barrier. Under biaxial strain the crystal is a film on the named plane with a free face, and under uniaxial stress a bar along the named direction with free sides, both by linear elasticity. Slopes are for the printed orientation under each equivalent plane or direction. The series takes at each sign the one that lowers the energy most, as if the defect could turn, and does so for the form and the saddle separately, so it gives the easiest copy of this hop, which needn't be enough for long-range travel. The barrier's slopes hold only while a strain splits the lowest form's orientations by less than kT.", "notes": ["This charge needn't be the stable one at a given Fermi level."], "host_crystal": {"space_group": "Fm-3m", "a_b_c_Å": {"r²SCAN": [4.204, 4.204, 4.204], "HSE06": [4.202, 4.202, 4.202], "PBEsol": [4.215, 4.215, 4.215]}, "volume_per_atom_Å3": {"r²SCAN": 9.29, "HSE06": 9.27, "PBEsol": 9.36}, "bulk_modulus_GPa": {"r²SCAN": 167, "HSE06": 167, "PBEsol": 157}, "elastic_constants_in_r²SCAN_GPa": {"C11": 310, "C12": 95, "C44": 157}, "band_gap_eV": {"r²SCAN": 5.69, "HSE06": 6.55, "PBEsol": 4.62}, "gap_under_pressure_meV_per_GPa": {"r²SCAN": 61.2, "HSE06": 64.5, "PBEsol": 61.0}}, "lowest_form": {"charge": 0, "net_spin_μB": 0, "structure_in_r²SCAN": {"point_group_within_0.1_Å": "mm2", "in_words": "One Ni lies between the sites, with 2 O at 1.80 Å, 2 Mg at 2.05 Å and 2 Mg at 2.47 to 2.48 Å. The host's other largest moves are Mg by 0.56 Å, Mg by 0.56 Å, O by 0.31 Å and O by 0.31 Å.", "nearest_atoms_Å": ["Ni 0.00 0.00 0.00", "O 0.12 1.28 -1.27", "O 0.12 -1.27 1.27", "Mg 0.23 1.44 1.44", "Mg 0.23 -1.44 -1.44", "Mg -1.96 -1.07 1.07", "Mg -1.96 1.07 -1.07"]}, "Bader_charges_and_volumes_in_r²SCAN": "Ni -0.24 e and 12.3 Å³; the perfect host's Mg +1.74 e and 4.4 Å³; the perfect host's O -1.74 e and 14.1 Å³", "elastic_dipole_eV": {"r²SCAN": [14.3, 29.4, 29.4, 6.9, 0.0, 0.0], "HSE06": [13.7, 29.5, 29.5, 7.1, 0.0, 0.0], "PBEsol": [13.3, 28.0, 28.0, 7.0, 0.0, 0.0]}, "relaxation_volume_Å3": {"r²SCAN": 23.4, "HSE06": 23.3, "PBEsol": 23.5}}, "saddle": {"charge": 0, "net_spin_μB": 0, "structure_in_r²SCAN": {"point_group_within_0.1_Å": "m", "in_words": "One Ni lies between the sites, with 1 O at 1.83 Å, 2 O at 2.03 Å, 3 Mg at 2.05 to 2.18 Å and 1 Mg at 2.35 Å. One Mg has 3 O at 1.88 to 1.92 Å, 1 Ni at 2.05 Å and 3 Mg at 2.60 to 2.63 Å, and lies 0.65 Å from a site of Mg, which in the perfect crystal has 6 neighbours at a mean 2.10 Å. The host's other largest moves are O by 0.36 Å.", "nearest_atoms_Å": ["Mg -0.52 0.71 0.52", "Ni 0.52 -0.71 -0.52", "O -0.30 -2.13 0.30", "O -0.21 2.54 0.21", "O -2.38 0.36 0.22", "O -0.22 0.36 2.38", "O -0.15 0.42 -2.06", "O 2.06 0.42 0.16", "Mg -0.26 -2.00 -2.10", "Mg 2.10 -2.00 0.26", "Mg 2.00 0.36 -2.00", "Mg -2.37 2.50 0.17", "Mg -0.17 2.50 2.38", "Mg -2.36 0.29 2.36"]}, "Bader_charges_and_volumes_in_r²SCAN": "Ni -0.22 e and 12.1 Å³; Mg +1.66 e and 4.4 Å³", "elastic_dipole_eV": {"r²SCAN": [20.9, 29.0, 20.9, 2.0, -2.6, -2.0], "HSE06": [20.8, 28.2, 20.8, 1.8, -2.4, -1.8], "PBEsol": [19.9, 27.1, 19.9, 2.1, -2.4, -2.1]}, "relaxation_volume_Å3": {"r²SCAN": 22.7, "HSE06": 22.3, "PBEsol": 22.7}}, "hop": {"largest_moves_between_its_ends": "Ni by (-1.1, 0.0, -1.1) Å", "barrier_eV": {"r²SCAN": 0.56, "HSE06": 0.57, "PBEsol": 0.51}, "migration_dipole_eV": {"r²SCAN": [-3.4, 4.6, -3.4, 2.0, -2.6, -2.0], "HSE06": [-3.4, 3.9, -3.4, 1.8, -2.4, -1.8], "PBEsol": [-3.2, 4.0, -3.2, 2.1, -2.4, -2.1]}, "migration_volume_Å3": {"r²SCAN": -0.7, "HSE06": -0.9, "PBEsol": -0.8}, "slopes_of_the_barrier": {"meV_per_%_of_biaxial_strain": {"(0 0 1), (1 0 0)": {"r²SCAN": -33, "HSE06": -27, "PBEsol": -28}, "(0 1 0)": {"r²SCAN": 97, "HSE06": 94, "PBEsol": 89}}, "meV_per_%_of_strain_under_uniaxial_stress": {"[1 1 0], [0 1 -1]": {"r²SCAN": 5, "HSE06": 6, "PBEsol": 9}, "[1 -1 0], [0 1 1]": {"r²SCAN": -37, "HSE06": -32, "PBEsol": -35}, "[1 0 -1]": {"r²SCAN": 18, "HSE06": 20, "PBEsol": 16}, "[1 0 1]": {"r²SCAN": 73, "HSE06": 70, "PBEsol": 67}}}, "classical_rates_with_an_assumed_prefactor_of_1e13_per_s": {"at_400_°C": {"log10_of_hops_per_s": {"r²SCAN": 8.8, "HSE06": 8.7, "PBEsol": 9.1}, "factor_at_1_GPa_of_pressure": {"r²SCAN": 1.1, "HSE06": 1.1, "PBEsol": 1.1}, "range_of_the_methods_in_decades": 0.4}}}, "agreement_of_the_methods": "Each of the defect's volumes and slopes has 3 methods. Of the 9 that aren't close to zero, they agree on every sign, and their range is a median 13% of the largest size.", "series_in_r²SCAN": {"hydrostatic_pressure": {"volume_change_%": [-1.5, 0.0, 1.5], "pressure_GPa": [2.58, 0.0, -2.42], "lowest_form": {"change_in_formation_energy_meV": [371, 0, -359], "mean_distance_from_Ni_to_its_2_nearest_O_Å": [1.797, 1.802, 1.807]}, "saddle": {"change_in_formation_energy_meV": [360, 0, -349], "mean_distance_from_Ni_to_its_3_nearest_O_Å": [1.952, 1.962, 1.973]}, "barrier_eV": [0.546, 0.557, 0.567]}, "biaxial_strain_on_(0 0 1)_unless_another_is_named": {"strain_%": [-2.0, -1.0, 0.0, 1.0, 2.0], "stress_GPa": [-7.88, -3.7, 0.0, 3.26, 6.12], "volume_change_per_unit_strain": 1.39, "lowest_form": {"plane": ["(0 0 1)", "(0 0 1)", null, "(1 0 0)", "(1 0 0)"], "change_in_formation_energy_meV": [426, 236, 0, -491, -953], "mean_distance_from_Ni_to_its_2_nearest_O_Å": [1.796, 1.797, 1.802, 1.811, 1.823]}, "saddle": {"plane": ["(0 1 0)", "(0 1 0)", null, "(0 0 1)", "(0 0 1)"], "change_in_formation_energy_meV": [330, 202, 0, -383, -787], "mean_distance_from_Ni_to_its_3_nearest_O_Å": [1.956, 1.958, 1.962, 1.975, 1.989]}, "barrier_eV": [0.46, 0.522, 0.557, 0.665, 0.722]}, "uniaxial_stress_along_[1 1 0]_unless_another_is_named": {"strain_%": [-1.0, 0.0, 1.0], "stress_GPa": [-3.4, 0.0, 3.19], "volume_change_per_unit_strain": 0.66, "lowest_form": {"direction": ["[1 1 0]", null, "[0 1 1]"], "change_in_formation_energy_meV": [117, 0, -312], "mean_distance_from_Ni_to_its_2_nearest_O_Å": [1.8, 1.802, 1.801]}, "saddle": {"direction": ["[1 0 1]", null, "[1 -1 0]"], "change_in_formation_energy_meV": [78, 0, -200], "mean_distance_from_Ni_to_its_3_nearest_O_Å": [1.956, 1.962, 1.965]}, "barrier_eV": [0.517, 0.557, 0.669]}}, "run_times": ["r²SCAN relaxation and search for lower states of the perfect supercell, in the DFT code (160 atoms): 104 s on 8 vCPUs (AMD EPYC).", "r²SCAN relaxation and search for lower states, in the DFT code (161 atoms): 228 s on 8 vCPUs (Intel Xeon).", "r²SCAN relaxations and searches for lower states under strain of the perfect supercell, in the DFT code, 8 runs (160 atoms): 140 to 324 s each on 8 vCPUs (AMD EPYC).", "r²SCAN relaxations and searches for lower states under strain, in the DFT code (161 atoms): 1,730 s on 8 vCPUs (Intel Xeon).", "r²SCAN saddle search and search for lower states, in the DFT code (161 atoms): 865 s on 8 vCPUs (Intel Xeon).", "r²SCAN saddle searches and searches for lower states under strain, in the DFT code (161 atoms): 1,691 s on 8 vCPUs (AMD EPYC).", "HSE06 relaxation and search for lower states of the perfect supercell, in the DFT code (160 atoms): 27 s on one H100.", "HSE06 relaxation and search for lower states, in the DFT code (161 atoms): 31 s on one H100.", "HSE06 saddle search and search for lower states, in the DFT code (161 atoms): 38 s on one H100.", "PBEsol relaxation and search for lower states of the perfect supercell, in the DFT code (160 atoms): 60 s on 8 vCPUs (AMD EPYC).", "PBEsol relaxation and search for lower states, in the DFT code (161 atoms): 107 s on 8 vCPUs (Intel Xeon).", "PBEsol saddle search and search for lower states, in the DFT code (161 atoms): 160 s on 8 vCPUs (Intel Xeon)."]}